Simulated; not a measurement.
{"formula": "Rh5Pt7", "space_group": "P-1", "property": "Bader charges", "method": {"name": "r²SCAN, with Bader's analysis of the density", "program": "our DFT code", "known_error": "In our tests on over 100 crystals, our DFT code's and VASP's mean charges of an element differed by 0.01 e in the median, and by about 0.3 e at most, in perchlorates, where our DFT code's match a calculation with all the electrons."}, "notes": ["Sites are numbered by element in the order of the structure's list, and are given only where an element's atoms differ by 0.05 e or more.", "A Bader charge is not an oxidation state: in a salt it's usually smaller, and in an alloy it also counts how the atoms share the space.", "Our own script averages the atoms' charges, and gives any maximum of the density on a bond between two like atoms of a non-metal or metalloid to those atoms.", "Electrons between the atoms, as in an electride, count as an atom's unless the density has a maximum there.", "The values leave out spin–orbit coupling.", "The remaining notes are on the crystal's structure and ground state.", "The magnetic orders were compared without spin–orbit coupling, which is strong on Rh, and can change which is lowest.", "r²SCAN can give a metal moments that are too large, or that the real one lacks, and can choose the wrong order."], "values": {"mean_charges_e": {"Rh": 0.21, "Pt": -0.15}, "charges_of_unlike_sites_e": {"Rh1": 0.24, "Rh2": 0.23, "Rh3": 0.19, "Pt1": -0.2, "Pt2": -0.15, "Pt3": -0.15, "Pt4": -0.14}, "mean_basin_volumes_Å3": {"Rh": 13.5, "Pt": 15.6}}, "structure": {"cell": {"a": 4.763, "b": 4.766, "c": 9.128, "alpha": 79.87, "beta": 84.93, "gamma": 60.03}, "sites": [["Rh", "1a", 0, 0, 0], ["Rh", "2i", 0.3349, 0.0822, 0.7472], ["Rh", "2i", 0.334, 0.8361, 0.5005], ["Pt", "1g", 0, 0.5, 0.5], ["Pt", "2i", 0.0003, 0.2462, 0.2512], ["Pt", "2i", 0.333, 0.5836, 0.2525], ["Pt", "2i", 0.3356, 0.3306, 0.9995]], "relaxed_in": "r²SCAN", "starting_structure": "a calculated one from the Alexandria database"}, "ground_state": {"method": "r²SCAN", "program": "our DFT code", "energy_above_hull_meV_per_atom": 6, "magnetic_order": "ferromagnetic"}, "run_times": {"this_property": ["Our DFT code, r²SCAN single point with Bader charges (12 atoms, 594 k-points, spin-polarised): 71 s on 16 vCPUs (AMD EPYC)."]}}